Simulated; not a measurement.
{"material": "monolayer GaS on Pb(100)", "family": "contacts to monolayer semiconductors", "design": {"channel": "GaS", "contact": "Pb", "face": "(100)"}, "system": "monolayer GaS on Pb(100)", "channel": "GaS", "contact": "Pb", "contact_structure": "fcc", "contact_face": "(100)", "method": "One unstrained sheet on a slab of the contact, relaxed in r²SCAN+rVV10 by our DFT code, with 0.1 eV of Gaussian smearing, from a structure that the learned potential PET-MAD had chosen and relaxed. The free sheet's HSE06 band edges, with spin–orbit shifts from r²SCAN in VASP, are placed by the electrostatic potential at the sheet's innermost atoms. The values are the cells' weighted mean.", "check_against_measurements": {"summary": "Against published spectra of 18 monolayers on clean conductors (such as those of Bruix et al.), hole barriers were 0.20 eV off (root mean square, and 0.64 at worst), and the change from one channel to another 0.13 eV off, while three monolayer transistors' electron barriers (Xing et al. and Liu et al.) were 0.16 to 0.63 eV under the calculated ones. The change from one contact to another is much less sure: in those spectra it was 0.23 eV off, no better than predicting no change (0.20), and in devices, mostly of thicker flakes that were calculated as one sheet, it was 0.34 eV off against 0.42, a gain that rests on one laboratory's series, with only 5 of 14 large calculated changes measured at half their size or more. One more measured contact gave no result, as its relaxation didn't settle. A later comparison, with one spectrum each of MoSSe, WSSe, PtTe₂, phosphorene, arsenene and PbI₂ (such as that of Sakano et al.), was worse: their hole barriers were 0.38 eV off (0.73 for phosphorene), and a change of channel 0.41 eV, against 0.73 for predicting none. Beyond those, only the dichalcogenides of Mo and W, PtSe₂, InSe and GaSe were compared. The other properties, the metallic compounds and most of the other contacts weren't.", "properties": {"electron barrier": {"bar": "missed, with an error of 0.23 eV in a change of contact in spectra, against 0.20 for predicting no change, though it met the bar in devices and, over all the spectra, for a change of channel", "least_change_taken_as_resolved": "0.45 eV"}, "hole barrier": {"bar": "missed, with an error of 0.23 eV in a change of contact in spectra, against 0.20 for predicting no change, though it met the bar in devices and, over all the spectra, for a change of channel", "least_change_taken_as_resolved": "0.45 eV"}}, "failed": {"a barrier's change between two contacts, against spectra": "an error in a change of 0.23 eV, against a bar of 0.40 and 0.20 for predicting no change, though it beat that against devices"}}, "limits": "This is an ideal, clean and static contact to an undoped sheet, unlike a metal that is evaporated straight onto one. The free sheet's edges are moved rigidly, which leaves out the contact's screening of the gap and the mixing of their states. Barriers read from transistors can be far lower. Only pure Fe, Co and Ni have spin, and no charge density wave is looked for, though a contact's free top layer can relax into one. The sheet can shift one thin slab's work function by up to about 0.3 eV.", "definitions": "The electron barrier is the sheet's conduction edge less the Fermi level, and the hole barrier the Fermi level less its valence edge. The spacing is between the two facing planes of atoms. The work of separation parts the two without letting either relax.", "free_sheet": {"structure": "GaSe type", "lattice_A": [3.576, 3.576], "ionisation_energy_eV": 6.808, "electron_affinity_eV": 3.534}, "values": {"electron_barrier_eV": 0.454, "hole_barrier_eV": 2.82, "work_function_of_slab_underside_eV": 3.937, "vacuum_level_change_on_adding_sheet_eV": 0.064, "rigid_work_of_separation_J_per_m2": 0.262, "spacing_between_outer_planes_A": 3.474}, "cells": [{"contact_thickness": "4 planes", "contact_strains": [0.0208, -0.0356], "area_A2": 132.89, "weight": 0.5, "values": {"electron_barrier_eV": 0.483, "hole_barrier_eV": 2.791, "work_function_of_slab_underside_eV": 4.011, "vacuum_level_change_on_adding_sheet_eV": 0.018, "rigid_work_of_separation_J_per_m2": 0.246, "spacing_between_outer_planes_A": 3.527}, "largest_force_eV_per_A": 0.027, "structure_from_learned_potential": {"cell_A": [[-10.728, 0.0, 0.0], [3.576, -12.387, 0.0], [0.0, 0.0, 29.548]], "symbols": ["Ga", "Ga", "S", "S", "Ga", "Ga", "S", "S", "Ga", "Ga", "S", "S", "Ga", "Ga", "S", "S", "Ga", "Ga", "S", "S", "Ga", "Ga", "S", "S", "Ga", "Ga", "S", "S", "Ga", "Ga", "S", "S", "Ga", "Ga", "S", "S", "Ga", "Ga", "S", "S", "Ga", "Ga", "S", "S", "Ga", "Ga", "S", "S", "Pb", "Pb", "Pb", "Pb", "Pb", "Pb", "Pb", "Pb", "Pb", "Pb", "Pb", "Pb", "Pb", "Pb", "Pb", "Pb", "Pb", "Pb", "Pb", "Pb", "Pb", "Pb", "Pb", "Pb", "Pb", "Pb", "Pb", "Pb", "Pb", "Pb", "Pb", "Pb", "Pb", "Pb", "Pb", "Pb", "Pb", "Pb", "Pb", "Pb", "Pb", "Pb", "Pb", "Pb"], "positions_A": [[-10.808, -20.586, 21.459], [-10.797, -20.583, 19.006], [-10.814, -18.52, 22.534], [-10.814, -18.52, 17.905], [-12.604, -17.492, 21.457], [-12.61, -17.495, 19.004], [-12.606, -15.429, 22.542], [-12.612, -15.427, 17.905], [-14.391, -14.395, 21.465], [-14.396, -14.395, 19.012], [-14.386, -12.329, 22.546], [-14.392, -12.325, 17.917], [-7.235, -20.585, 21.45], [-7.231, -20.577, 18.992], [-7.237, -18.522, 22.532], [-7.235, -18.515, 17.882], [-9.024, -17.491, 21.456], [-9.02, -17.496, 19.003], [-9.029, -15.428, 22.542], [-9.035, -15.42, 17.922], [-10.818, -14.396, 21.47], [-10.83, -14.399, 19.02], [-10.817, -12.329, 22.545], [-10.817, -12.334, 17.919], [-12.6, -11.295, 21.463], [-12.601, -11.288, 19.009], [-12.596, -9.228, 22.537], [-12.592, -9.23, 17.895], [-3.662, -20.586, 21.459], [-3.664, -20.582, 19.007], [-3.665, -18.521, 22.534], [-3.663, -18.528, 17.889], [-5.45, -17.492, 21.451], [-5.448, -17.491, 18.994], [-5.45, -15.43, 22.54], [-5.456, -15.418, 17.902], [-7.238, -14.396, 21.471], [-7.239, -14.403, 19.022], [-7.239, -12.328, 22.548], [-7.241, -12.326, 17.945], [-9.028, -11.296, 21.472], [-9.038, -11.292, 19.023], [-9.028, -9.227, 22.538], [-9.02, -9.239, 17.904], [-5.448, -11.297, 21.477], [-5.444, -11.295, 19.028], [-5.447, -9.226, 22.54], [-5.442, -9.234, 17.927], [1.314, -7.89, 14.567], [0.331, -11.267, 14.574], [-0.001, -0.007, 14.583], [-0.97, -3.385, 14.573], [-1.939, -6.766, 14.569], [-2.922, -10.133, 14.566], [-4.229, -2.263, 14.556], [-5.204, -5.649, 14.555], [-6.182, -9.028, 14.572], [-7.487, -1.124, 14.558], [-8.453, -4.506, 14.559], [-7.314, -6.757, 12.184], [2.438, -10.135, 12.184], [-5.039, -11.261, 12.184], [-9.59, -2.252, 12.184], [0.162, -5.631, 12.184], [-0.813, -9.009, 12.184], [-2.113, -1.126, 12.184], [-3.088, -4.504, 12.184], [-4.064, -7.883, 12.184], [-5.364, 0.0, 12.184], [-6.339, -3.378, 12.184], [-5.201, -5.631, 9.369], [-6.177, -9.009, 9.369], [-2.926, -10.135, 9.369], [-7.477, -1.126, 9.369], [-8.452, -4.504, 9.369], [1.3, -7.883, 9.369], [0.0, 0.0, 9.369], [-0.975, -3.378, 9.369], [-1.95, -6.757, 9.369], [0.325, -11.261, 9.369], [-4.226, -2.252, 9.369], [-3.088, -4.504, 7.0], [-4.064, -7.883, 7.0], [-0.813, -9.009, 7.0], [-5.364, 0.0, 7.0], [-6.339, -3.378, 7.0], [-7.314, -6.757, 7.0], [-5.039, -11.261, 7.0], [-9.59, -2.252, 7.0], [0.162, -5.631, 7.0], [2.438, -10.135, 7.0], [-2.113, -1.126, 7.0]]}, "structure_after_dft": {"cell_A": [[-10.728, 0.0, 0.0], [3.576, -12.387, 0.0], [0.0, 0.0, 29.548]], "symbols": ["Ga", "Ga", "S", "S", "Ga", "Ga", "S", "S", "Ga", "Ga", "S", "S", "Ga", "Ga", "S", "S", "Ga", "Ga", "S", "S", "Ga", "Ga", "S", "S", "Ga", "Ga", "S", "S", "Ga", "Ga", "S", "S", "Ga", "Ga", "S", "S", "Ga", "Ga", "S", "S", "Ga", "Ga", "S", "S", "Ga", "Ga", "S", "S", "Pb", "Pb", "Pb", "Pb", "Pb", "Pb", "Pb", "Pb", "Pb", "Pb", "Pb", "Pb", "Pb", "Pb", "Pb", "Pb", "Pb", "Pb", "Pb", "Pb", "Pb", "Pb", "Pb", "Pb", "Pb", "Pb", "Pb", "Pb", "Pb", "Pb", "Pb", "Pb", "Pb", "Pb", "Pb", "Pb", "Pb", "Pb", "Pb", "Pb", "Pb", "Pb", "Pb", "Pb"], "positions_A": [[-10.8, -20.574, 21.479], [-10.79, -20.573, 19.042], [-10.804, -18.51, 22.55], [-10.799, -18.51, 17.96], [-12.595, -17.484, 21.474], [-12.597, -17.488, 19.035], [-12.596, -15.423, 22.558], [-12.596, -15.417, 17.962], [-14.378, -14.38, 21.484], [-14.379, -14.381, 19.046], [-14.374, -12.318, 22.563], [-14.376, -12.311, 17.973], [-7.223, -20.574, 21.472], [-7.217, -20.569, 19.032], [-7.222, -18.51, 22.546], [-7.223, -18.505, 17.947], [-9.013, -17.479, 21.478], [-9.01, -17.482, 19.042], [-9.018, -15.419, 22.561], [-9.02, -15.409, 17.978], [-10.808, -14.386, 21.491], [-10.813, -14.386, 19.056], [-10.809, -12.322, 22.567], [-10.804, -12.322, 17.976], [-12.589, -11.283, 21.486], [-12.587, -11.276, 19.049], [-12.586, -9.216, 22.553], [-12.579, -9.218, 17.954], [-3.653, -20.579, 21.481], [-3.648, -20.572, 19.041], [-3.654, -18.514, 22.551], [-3.649, -18.517, 17.939], [-5.436, -17.478, 21.468], [-5.431, -17.479, 19.027], [-5.436, -15.42, 22.556], [-5.441, -15.404, 17.96], [-7.227, -14.386, 21.493], [-7.225, -14.388, 19.059], [-7.229, -12.32, 22.564], [-7.226, -12.315, 17.998], [-9.022, -11.289, 21.496], [-9.021, -11.282, 19.062], [-9.017, -9.219, 22.558], [-9.008, -9.23, 17.96], [-5.438, -11.288, 21.497], [-5.43, -11.282, 19.064], [-5.437, -9.216, 22.556], [-5.43, -9.224, 17.976], [1.301, -7.873, 14.444], [0.33, -11.253, 14.439], [-0.001, -0.002, 14.439], [-0.964, -3.387, 14.44], [-1.941, -6.758, 14.442], [-2.927, -10.138, 14.434], [-4.225, -2.254, 14.435], [-5.208, -5.628, 14.436], [-6.189, -9.004, 14.433], [-7.485, -1.135, 14.435], [-8.457, -4.51, 14.44], [-7.314, -6.757, 12.119], [2.438, -10.135, 12.119], [-5.039, -11.261, 12.119], [-9.59, -2.252, 12.119], [0.162, -5.631, 12.119], [-0.813, -9.009, 12.119], [-2.113, -1.126, 12.119], [-3.088, -4.504, 12.119], [-4.064, -7.883, 12.119], [-5.364, 0.0, 12.119], [-6.339, -3.378, 12.119], [-5.201, -5.631, 9.371], [-6.177, -9.009, 9.371], [-2.926, -10.135, 9.371], [-7.477, -1.126, 9.371], [-8.452, -4.504, 9.371], [1.3, -7.883, 9.371], [0.0, 0.0, 9.371], [-0.975, -3.378, 9.371], [-1.95, -6.757, 9.371], [0.325, -11.261, 9.371], [-4.226, -2.252, 9.371], [-3.088, -4.504, 7.057], [-4.064, -7.883, 7.057], [-0.813, -9.009, 7.057], [-5.364, 0.0, 7.057], [-6.339, -3.378, 7.057], [-7.314, -6.757, 7.057], [-5.039, -11.261, 7.057], [-9.59, -2.252, 7.057], [0.162, -5.631, 7.057], [2.438, -10.135, 7.057], [-2.113, -1.126, 7.057]]}}, {"contact_thickness": "5 planes", "contact_strains": [0.0208, -0.0356], "area_A2": 132.89, "weight": 0.5, "values": {"electron_barrier_eV": 0.426, "hole_barrier_eV": 2.849, "work_function_of_slab_underside_eV": 3.862, "vacuum_level_change_on_adding_sheet_eV": 0.11, "rigid_work_of_separation_J_per_m2": 0.278, "spacing_between_outer_planes_A": 3.42}, "largest_force_eV_per_A": 0.015, "structure_from_learned_potential": {"cell_A": [[-10.728, 0.0, 0.0], [3.576, -12.387, 0.0], [0.0, 0.0, 31.991]], "symbols": ["Ga", "Ga", "S", "S", "Ga", "Ga", "S", "S", "Ga", "Ga", "S", "S", "Ga", "Ga", "S", "S", "Ga", "Ga", "S", "S", "Ga", "Ga", "S", "S", "Ga", "Ga", "S", "S", "Ga", "Ga", "S", "S", "Ga", "Ga", "S", "S", "Ga", "Ga", "S", "S", "Ga", "Ga", "S", "S", "Ga", "Ga", "S", "S", "Pb", "Pb", "Pb", "Pb", "Pb", "Pb", "Pb", "Pb", "Pb", "Pb", "Pb", "Pb", "Pb", "Pb", "Pb", "Pb", "Pb", "Pb", "Pb", "Pb", "Pb", "Pb", "Pb", "Pb", "Pb", "Pb", "Pb", "Pb", "Pb", "Pb", "Pb", "Pb", "Pb", "Pb", "Pb", "Pb", "Pb", "Pb", "Pb", "Pb", "Pb", "Pb", "Pb", "Pb", "Pb", "Pb", "Pb", "Pb", "Pb", "Pb", "Pb", "Pb", "Pb", "Pb", "Pb"], "positions_A": [[-7.842, -20.919, 23.902], [-7.832, -20.91, 21.448], [-7.844, -18.853, 24.976], [-7.843, -18.85, 20.336], [-9.633, -17.823, 23.902], [-9.632, -17.823, 21.449], [-9.635, -15.759, 24.981], [-9.639, -15.76, 20.346], [-11.424, -14.728, 23.905], [-11.431, -14.73, 21.452], [-11.423, -12.664, 24.989], [-11.428, -12.663, 20.343], [-4.268, -20.92, 23.906], [-4.277, -20.912, 21.453], [-4.271, -18.853, 24.978], [-4.264, -18.86, 20.326], [-6.056, -17.824, 23.893], [-6.047, -17.824, 21.436], [-6.057, -15.762, 24.978], [-6.057, -15.754, 20.338], [-7.846, -14.729, 23.907], [-7.848, -14.741, 21.456], [-7.849, -12.664, 24.988], [-7.854, -12.664, 20.373], [-9.637, -11.63, 23.912], [-9.651, -11.628, 21.461], [-9.634, -9.563, 24.984], [-9.63, -9.568, 20.344], [-0.693, -20.92, 23.913], [-0.692, -20.917, 21.462], [-0.695, -18.852, 24.98], [-0.695, -18.861, 20.348], [-2.483, -17.823, 23.898], [-2.487, -17.82, 21.444], [-2.483, -15.76, 24.982], [-2.483, -15.76, 20.328], [-4.268, -14.73, 23.903], [-4.265, -14.741, 21.45], [-4.268, -12.666, 24.989], [-4.275, -12.661, 20.368], [-6.057, -11.631, 23.924], [-6.064, -11.64, 21.476], [-6.058, -9.562, 24.99], [-6.057, -9.574, 20.373], [-2.48, -11.632, 23.912], [-2.477, -11.637, 21.461], [-2.478, -9.563, 24.984], [-2.478, -9.566, 20.366], [1.338, -7.876, 17.083], [0.315, -11.258, 17.061], [-0.004, -0.015, 17.104], [-0.976, -3.393, 17.081], [-1.92, -6.773, 17.086], [-2.942, -10.124, 17.112], [-4.246, -2.266, 17.045], [-5.187, -5.667, 17.077], [-6.163, -9.019, 17.119], [-7.482, -1.096, 17.106], [-8.424, -4.481, 17.082], [-7.314, -6.757, 14.639], [2.438, -10.135, 14.639], [-5.039, -11.261, 14.639], [-9.59, -2.252, 14.639], [0.162, -5.631, 14.639], [-0.813, -9.009, 14.639], [-2.113, -1.126, 14.639], [-3.088, -4.504, 14.639], [-4.064, -7.883, 14.639], [-5.364, 0.0, 14.639], [-6.339, -3.378, 14.639], [-5.201, -5.631, 12.051], [-6.177, -9.009, 12.051], [-2.926, -10.135, 12.051], [-7.477, -1.126, 12.051], [-8.452, -4.504, 12.051], [1.3, -7.883, 12.051], [0.0, 0.0, 12.051], [-0.975, -3.378, 12.051], [-1.95, -6.757, 12.051], [0.325, -11.261, 12.051], [-4.226, -2.252, 12.051], [-3.088, -4.504, 9.414], [-4.064, -7.883, 9.414], [-0.813, -9.009, 9.414], [-5.364, 0.0, 9.414], [-6.339, -3.378, 9.414], [-7.314, -6.757, 9.414], [-5.039, -11.261, 9.414], [-9.59, -2.252, 9.414], [0.162, -5.631, 9.414], [2.438, -10.135, 9.414], [-2.113, -1.126, 9.414], [-0.975, -3.378, 7.0], [-1.95, -6.757, 7.0], [1.3, -7.883, 7.0], [0.325, -11.261, 7.0], [-4.226, -2.252, 7.0], [-5.201, -5.631, 7.0], [-2.926, -10.135, 7.0], [-7.477, -1.126, 7.0], [-8.452, -4.504, 7.0], [-6.177, -9.009, 7.0], [0.0, 0.0, 7.0]]}, "structure_after_dft": {"cell_A": [[-10.728, 0.0, 0.0], [3.576, -12.387, 0.0], [0.0, 0.0, 31.991]], "symbols": ["Ga", "Ga", "S", "S", "Ga", "Ga", "S", "S", "Ga", "Ga", "S", "S", "Ga", "Ga", "S", "S", "Ga", "Ga", "S", "S", "Ga", "Ga", "S", "S", "Ga", "Ga", "S", "S", "Ga", "Ga", "S", "S", "Ga", "Ga", "S", "S", "Ga", "Ga", "S", "S", "Ga", "Ga", "S", "S", "Ga", "Ga", "S", "S", "Pb", "Pb", "Pb", "Pb", "Pb", "Pb", "Pb", "Pb", "Pb", "Pb", "Pb", "Pb", "Pb", "Pb", "Pb", "Pb", "Pb", "Pb", "Pb", "Pb", "Pb", "Pb", "Pb", "Pb", "Pb", "Pb", "Pb", "Pb", "Pb", "Pb", "Pb", "Pb", "Pb", "Pb", "Pb", "Pb", "Pb", "Pb", "Pb", "Pb", "Pb", "Pb", "Pb", "Pb", "Pb", "Pb", "Pb", "Pb", "Pb", "Pb", "Pb", "Pb", "Pb", "Pb", "Pb"], "positions_A": [[-7.836, -20.916, 23.909], [-7.828, -20.912, 21.473], [-7.836, -18.849, 24.976], [-7.835, -18.851, 20.383], [-9.628, -17.822, 23.906], [-9.626, -17.822, 21.469], [-9.634, -15.76, 24.982], [-9.634, -15.759, 20.385], [-11.421, -14.726, 23.907], [-11.426, -14.729, 21.469], [-11.42, -12.665, 24.99], [-11.421, -12.66, 20.387], [-4.267, -20.919, 23.91], [-4.268, -20.912, 21.474], [-4.264, -18.852, 24.978], [-4.259, -18.857, 20.368], [-6.047, -17.819, 23.898], [-6.042, -17.819, 21.459], [-6.053, -15.758, 24.979], [-6.054, -15.751, 20.381], [-7.845, -14.729, 23.911], [-7.846, -14.736, 21.476], [-7.848, -12.665, 24.989], [-7.847, -12.662, 20.409], [-9.635, -11.629, 23.916], [-9.639, -11.627, 21.481], [-9.628, -9.563, 24.988], [-9.625, -9.567, 20.386], [-0.69, -20.918, 23.917], [-0.687, -20.914, 21.484], [-0.69, -18.85, 24.981], [-0.685, -18.86, 20.387], [-2.477, -17.822, 23.9], [-2.478, -17.82, 21.462], [-2.48, -15.76, 24.98], [-2.481, -15.757, 20.371], [-4.265, -14.724, 23.906], [-4.262, -14.728, 21.469], [-4.265, -12.663, 24.99], [-4.269, -12.654, 20.402], [-6.057, -11.632, 23.925], [-6.058, -11.633, 21.493], [-6.056, -9.562, 24.988], [-6.051, -9.569, 20.412], [-2.477, -11.629, 23.917], [-2.473, -11.63, 21.482], [-2.473, -9.56, 24.984], [-2.472, -9.56, 20.407], [1.307, -7.874, 16.973], [0.324, -11.259, 16.966], [-0.002, 0.002, 16.976], [-0.972, -3.384, 16.97], [-1.951, -6.766, 16.97], [-2.93, -10.143, 16.971], [-4.23, -2.254, 16.962], [-5.205, -5.626, 16.966], [-6.18, -9.0, 16.974], [-7.479, -1.134, 16.97], [-8.444, -4.503, 16.974], [-7.314, -6.757, 14.592], [2.438, -10.135, 14.592], [-5.039, -11.261, 14.592], [-9.59, -2.252, 14.592], [0.162, -5.631, 14.592], [-0.813, -9.009, 14.592], [-2.113, -1.126, 14.592], [-3.088, -4.504, 14.592], [-4.064, -7.883, 14.592], [-5.364, 0.0, 14.592], [-6.339, -3.378, 14.592], [-5.201, -5.631, 12.039], [-6.177, -9.009, 12.039], [-2.926, -10.135, 12.039], [-7.477, -1.126, 12.039], [-8.452, -4.504, 12.039], [1.3, -7.883, 12.039], [0.0, 0.0, 12.039], [-0.975, -3.378, 12.039], [-1.95, -6.757, 12.039], [0.325, -11.261, 12.039], [-4.226, -2.252, 12.039], [-3.088, -4.504, 9.447], [-4.064, -7.883, 9.447], [-0.813, -9.009, 9.447], [-5.364, 0.0, 9.447], [-6.339, -3.378, 9.447], [-7.314, -6.757, 9.447], [-5.039, -11.261, 9.447], [-9.59, -2.252, 9.447], [0.162, -5.631, 9.447], [2.438, -10.135, 9.447], [-2.113, -1.126, 9.447], [-0.975, -3.378, 7.094], [-1.95, -6.757, 7.094], [1.3, -7.883, 7.094], [0.325, -11.261, 7.094], [-4.226, -2.252, 7.094], [-5.201, -5.631, 7.094], [-2.926, -10.135, 7.094], [-7.477, -1.126, 7.094], [-8.452, -4.504, 7.094], [-6.177, -9.009, 7.094], [0.0, 0.0, 7.094]]}}], "run_times": ["starting structure from the learned potential PET-MAD, 2 runs (92 to 103 atoms): 31 to 33 s each on 16 vCPUs (AMD EPYC).", "r²SCAN+rVV10 relaxation in our DFT code (92 atoms): 637 s on 16 vCPUs (AMD EPYC).", "r²SCAN+rVV10 single point in our DFT code, 2 runs (92 to 103 atoms): 97 to 191 s each on 60 vCPUs (AMD EPYC).", "r²SCAN+rVV10 single points on the whole and its two parts in our DFT code (92 atoms): 267 s on 16 vCPUs (AMD EPYC).", "r²SCAN+rVV10 relaxation in our DFT code (103 atoms): 310 s on 60 vCPUs (AMD EPYC).", "r²SCAN+rVV10 single points on the whole and its two parts in our DFT code (103 atoms): 203 s on 60 vCPUs (AMD EPYC)."]}